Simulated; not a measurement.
{"material": "amorphous Si₅₉Mg₄₁ oxynitride with 36% N", "family": "silicate glasses and oxynitrides", "design": {"base": "Si", "second": "Mg", "second_percent": 41, "third": null, "third_percent": 0, "fourth": null, "fourth_percent": 0, "nitrogen": 36}, "nominal_atomic_percent": {"Mg": 17.47, "N": 20.66, "O": 36.74, "Si": 25.13}, "method": "The learned potential PET-MAD-S 1.6 cooled 6 melts of about 97 atoms (starting temperature 3600 to 4000 K) at 79 to 87 K/ps, with its pressure corrected to DFT's, to 45% of their starting temperature, and then to 300 K in a few ps. r²SCAN+rVV10 then relaxed each glass's atoms and volume at 0 K. Springs kept the hot anions from pairing. So fast a quench leaves more disorder than a real glass has, and the composition may really crystallise or unmix. VASP then calculated the cells in r²SCAN+rVV10 at one k-point, without spin. A cell counts as relaxed if no force is over 0.15 eV/Å. A learned potential proposes how the ions follow a strain or a field, and directions in which it slides are pinned. That can leave one cell's modulus a fifth too high. The moduli are Voigt's averages, an upper bound. Neighbours are counted within 1.32 times the cation's usual distance to its three nearest anions, and their means are over the cations. The mean bond length averages each kind of bond's median. The formation energy is from the elements' crystals and molecules, whose runs had their own cutoff and k-meshes, with no correction. The electrons' responses are plain r²SCAN's. The spectrum is of independent electrons on a finer mesh, with the empty bands raised by HSE06's shift. Tauc's line is fitted where α is 30,000 to 200,000 per cm, and no gap is given where it ends well below the cells' lowest transitions. The index is at 633 nm, from ε∞ in a finite field, with that spectrum's dispersion.", "check_against_measurements": {"summary": "Against measurements on dense films and bulk glasses of oxides and oxynitrides, this method's mean error, and its root-mean-square error in a change, were: density 1% low and 5% (45 cases); Young's modulus 18% low and 21% (29 cases); index 1% high and 3% (34 cases); dielectric constant κ 3% low and 37% (76 cases); Tauc gap 13% low and 23% (31 cases, and 1 with no value). Over amorphous materials of all sorts, they were 1% high and 2% for 50 bond lengths, and 1% high and 13% for 53 coordination numbers. No formation energy or thermal conductivity was compared.", "properties": {"density": {"bar": "met", "least_change_taken_as_resolved": "12%"}, "Young's modulus": {"bar": "missed, with an error in a change of 21% (23% among films), against a bar of 11% and 64% for predicting no change", "least_change_taken_as_resolved": "26%"}, "refractive index": {"bar": "missed, with an error in a change of 4.1% among films, against a bar of 3.5% and 19% for predicting no change", "least_change_taken_as_resolved": "7%"}, "dielectric constant κ": {"bar": "missed, with an error in a change of 37% (45% among films), against a bar of 15% and 90% for predicting no change", "least_change_taken_as_resolved": "45%"}, "Tauc gap": {"bar": "missed, with an error in a change of 23%, against a bar of 9% and 39% for predicting no change", "least_change_taken_as_resolved": "26%"}, "mean bond length": {"bar": "missed, with an error in a change of 2.7% among films, against a bar of 2% and 22% for predicting no change", "least_change_taken_as_resolved": "4%"}, "mean coordination number": {"bar": "missed, with an error in a change of 13% (15% among films), against a bar of 10% and 69% for predicting no change", "least_change_taken_as_resolved": "17%"}}}, "density_g_per_cm3": {"mean": 2.876, "standard_error": 0.032, "cells": 6}, "youngs_modulus_gpa": {"mean": 144.026, "standard_error": 6.194, "cells": 6}, "refractive_index": {"mean": 1.758, "standard_error": 0.005, "cells": 4}, "static_dielectric_constant": {"mean": 8.53, "standard_error": 0.158, "cells": 4}, "tauc_gap_ev": {"mean": 5.231, "standard_error": 0.136, "cells": 4}, "mean_coordination": {"mean": 4.319, "standard_error": 0.031, "cells": 6}, "mean_bond_length_angstrom": {"mean": 1.858, "standard_error": 0.004, "cells": 6}, "formation_energy_ev_per_atom": {"mean": -2.286, "standard_error": 0.008, "cells": 6}, "reuss_lower_bound_on_youngs_modulus_gpa": 134.45, "neighbours": {"Mg": {"N": {"number": 1.578, "median_distance_angstrom": 2.161}, "O": {"number": 3.186, "median_distance_angstrom": 2.032}}, "N": {"Mg": {"number": 1.342, "median_distance_angstrom": 2.161}, "Si": {"number": 2.25, "median_distance_angstrom": 1.712}}, "O": {"Mg": {"number": 1.519, "median_distance_angstrom": 2.032}, "Si": {"number": 1.472, "median_distance_angstrom": 1.65}}, "Si": {"N": {"number": 1.849, "median_distance_angstrom": 1.712}, "O": {"number": 2.158, "median_distance_angstrom": 1.65}}}, "spectrum": {"note": "Near and below the gap it includes the defect states that so fast a quench leaves.", "photon_energy_ev": [4.2, 4.7, 5.2, 5.7, 6.2, 6.7, 7.2, 7.7, 8.2], "epsilon_2": [0.008, 0.02, 0.052, 0.132, 0.272, 0.512, 0.886, 1.307, 1.801]}, "notes_on_the_results": {"remarks": ["HSE06's highest filled and lowest empty levels at Γ, which may be a defect's, lie 4.12, 4.28, 4.10, 3.99 eV apart in the cells. It puts the six levels on each side of the gap 0.93 eV further apart, on average, than r²SCAN does.", "Tauc's line is fitted to the cells' mean r²SCAN spectrum of independent electrons, raised by that much, where α is 30,000 to 200,000 cm⁻¹. α first reaches 10,000 cm⁻¹ at 5.45 eV and 100,000 cm⁻¹ at 6.90 eV.", "The cells' own indices are 1.754, 1.746, 1.766, 1.766, and those cells' mean density is 2.916 g/cm³."]}, "run_times": ["melt and quench on the learned potential PET-MAD-S 1.6 (with VASP's single points, to correct its pressure), 6 runs (96 to 99 atoms): 5,670 to 6,690 s each on 4 vCPUs (AMD EPYC).", "r²SCAN+rVV10 relaxation in VASP, 6 runs (96 to 99 atoms): 228 to 336 s each on 16 vCPUs (AMD EPYC, Intel Xeon).", "r²SCAN response to a field in VASP, 4 runs (96 to 99 atoms): 773 to 982 s each on 16 vCPUs (AMD EPYC).", "r²SCAN+rVV10 force constants in VASP, 4 runs (96 to 99 atoms): 386 to 585 s each on 16 vCPUs (AMD EPYC, Intel Xeon).", "r²SCAN+rVV10 elastic constants in VASP, 6 runs (96 to 99 atoms): 530 to 942 s each on 16 vCPUs (AMD EPYC).", "HSE06 levels in VASP, 4 runs (96 to 99 atoms): 117 to 148 s each on 16 vCPUs (AMD EPYC).", "r²SCAN optical spectrum in VASP, 4 runs (96 to 99 atoms): 315 to 411 s each on 16 vCPUs (AMD EPYC, Intel Xeon)."]}